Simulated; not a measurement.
{"film": "hydrogenated amorphous silicon, with 10% H", "gas": "HF", "bond": "Si–Si", "reaction": "Si–Si + HF → Si–F + H–Si", "method": "Plane-wave PAW DFT in VASP 6.6.1, at Γ, in fixed periodic cells with one molecule and no spin. The learned potential PET-MAD, with D3(BJ), proposed paths from each bond's roomiest sides, chose the bonds that DFT repeats, and chose the optimiser's steps. r²SCAN+rVV10 converged every minimum and saddle on its own forces at 400 eV, and relaxed down both sides of each saddle. Vibrations, and the energies that an outcome or a doubt quotes, are also at those settings. The other energies are single points at those structures, at 600 eV and with harder PAW datasets for most non-metals, in r²SCAN+rVV10, r²SCAN, rev-vdW-DF2 and PBE0-D3(BJ), of which the last three may prefer other structures. The top and the products were also tried as a triplet and with opposed spins, in r²SCAN+rVV10.", "cells": "The film is modelled by 6 periodic cells, with no surface, which were chosen from 20 for a low energy, a wide gap and few dangling bonds. First learned NEP potentials quenched them from the melt at a median of about 20 K/ps and a chosen density, with springs against gas molecules, and the learned PET-MAD-S 1.6 annealed those. r²SCAN, in an earlier build of our DFT code, then aged each by keeping whichever of over 100 local disturbances lowered it, and r²SCAN+rVV10 relaxed it to zero stress. This record uses 3 of them, with their atoms relaxed again in VASP.", "atoms_in_a_cell": {"H": 12, "Si": 108}, "check_against_measurements": "These reactions missed our check against the literature, which is thin, and covers only H₂O and H₂ at Si–O, Ge–O, Si–Si and Si–N. With zero-point energies, r²SCAN+rVV10's lowest energies of reaction were 0.5 to 1.6 eV under four measured enthalpies, in silica, a sodium silicate and amorphous silicon, with one sign right. That mean error of 1.1 eV, or 530% of their size, misses both our first mark of 35% and the looser 0.3 eV that replaced it. Looking afterwards, we found each measured value between our lowest and typical ones, so these quickly made cells' most strained bonds are probably weaker than those that such measurements see. Only two of three measured orders were right, as H₂ came out harder to free from silicon than from its nitride. Two barriers met their mark of 25% on average, which says little: H₂'s release from silicon was 36% too high, and SiO₂'s typical barrier for H₂O matched a value that a model only extrapolates from the growth of cracks.", "known_errors": "In 14 such reactions of small molecules, all four functionals put the top too low against CCSD(T), by 0.16 to 0.23 eV on average (12 to 18%). So their agreement doesn't bound the error, and a rate may be 10³ to 10⁴ times too high at 25 °C, though tunnelling would raise the true one. Their energies of reaction were 0.03 to 0.05 eV off (4 to 8%). At 26 bonds in films, none of them a sulphide or selenide, our second DFT code agreed in r²SCAN+rVV10 to about 0.01 eV (1 to 2%). So did a 2×2×2 mesh, but for In₂O₃ and silicon's Si–Si, where it was 0.05 to 0.08 eV higher (3 to 13%). The search can miss the molecule's lowest pose near a bond, which leaves a barrier too low. The rest is by the learned potential. In a cell twice as wide, tops moved by 0.05 eV on average (3%) and products by 0.08 eV (13%), mostly down. The choice of random bonds leaves a typical value unsure by about 0.2 eV (11% of a top, and 27% of an energy of reaction), and a lowest value depends on these cells' few most strained bonds. In eight cases of silicon's compounds with no metal, a search with twice the effort moved no lowest or median top or energy of reaction by over 0.07 eV (7% of their mean size).", "definitions": "The molecule H–Y splits across one of the film's bonds M–X, to give M–Y and X–H. Here M is Si, X is Si, and Y is the molecule's F. Energies over the free gas include the strain of making room in a cell of fixed volume, which a surface would spare, and which can outweigh the bonds' own energies in a dense film or for a large molecule. The molecule reacts alone, inside the film. A second molecule, a surface, a charge or a radical can lower the barrier greatly. Other reactions, as where H goes to an atom that isn't bonded to M, weren't searched, and may be easier or end lower. These products too may lie lower once they have moved further apart. The top is the path's highest saddle, and the barrier counts from the lowest minimum found before it, which is usually the intact molecule near the bond or bound to M. Its way through the film to that minimum isn't included, and may be the slower step. The potential also proposed other forms of the molecule and of the products near the path's two ends, and the ways between those and the path weren't followed. The energy of reaction is that of the products' lowest form found. Where the film relaxed lower once the gas was taken away, energies count from that. Rates are for one bond, by harmonic transition-state theory, with no tunnelling or back reaction. Only the molecule, M, X and X's own H vibrate, none more softly than 60 cm⁻¹. A prefactor goes with the barrier as given, and so holds the zero-point term. The rate at 1 bar is the rate once there times the chance that a molecule is there, in equilibrium with an ideal gas, and free energies have each gas at 1 bar. The film needn't last at these temperatures.", "search": "The cells have 1260 such bonds, counting each from both ends. The potential searched 24 at random, and 24 more whose tops or products were their cell's lowest in a quicker look at the rest. At the random ones it found a saddle at 14, products that didn't last at 4, the molecule splitting at another bond first at 3, other bonds reacting too or instead at 2 and no path at 1. Those counts aren't DFT's.", "summary_eV": {"the lowest top over the free gas": {"r²SCAN+rVV10": 0.22, "r²SCAN": 0.37, "rev-vdW-DF2": 0.19, "PBE0-D3(BJ)": 0.39}, "the barrier at the bond with the lowest top": {"r²SCAN+rVV10": 0.29, "r²SCAN": 0.29, "rev-vdW-DF2": 0.19, "PBE0-D3(BJ)": 0.37}, "the lowest energy of reaction": {"r²SCAN+rVV10": -2.29, "r²SCAN": -2.18, "rev-vdW-DF2": -2.05, "PBE0-D3(BJ)": -2.19}, "a typical top over the free gas": {"r²SCAN+rVV10": 1.44, "r²SCAN": 1.6, "rev-vdW-DF2": 1.31, "PBE0-D3(BJ)": 1.63, "note": "It's over 2 bonds. The potential found a path of this reaction's own at only 14 of 24 random bonds."}, "a typical barrier": {"r²SCAN+rVV10": 0.68, "r²SCAN": 0.68, "rev-vdW-DF2": 0.53, "PBE0-D3(BJ)": 0.81, "note": "It's over 2 bonds. The potential found a path of this reaction's own at only 14 of 24 random bonds."}, "a typical energy of reaction": {"r²SCAN+rVV10": -0.18, "r²SCAN": -0.03, "rev-vdW-DF2": -0.15, "PBE0-D3(BJ)": -0.03, "note": "It's over 2 bonds. The potential found a path of this reaction's own at only 14 of 24 random bonds."}}, "methods_agree_on": {"the sign of the lowest energy of reaction": true, "the sign of a typical energy of reaction": true, "the order of the bonds' tops": true, "the order of their energies of reaction": true}, "bonds": [{"cell": 1, "atoms_M_and_X": [41, 101], "chosen_for": "being typical", "no_result": "r²SCAN+rVV10 gave no result here. The search hadn't ended after 213 DFT calculations."}, {"cell": 1, "atoms_M_and_X": [65, 43], "chosen_for": "being typical", "outcome": "The path has 2 saddles.", "over_the_free_gas_and_the_bare_film_eV": {"before the top": {"r²SCAN+rVV10": 0.59, "r²SCAN": 0.75, "rev-vdW-DF2": 0.62, "PBE0-D3(BJ)": 0.65}, "top": {"r²SCAN+rVV10": 1.6, "r²SCAN": 1.76, "rev-vdW-DF2": 1.45, "PBE0-D3(BJ)": 1.81}, "products": {"r²SCAN+rVV10": 0.12, "r²SCAN": 0.26, "rev-vdW-DF2": 0.1, "PBE0-D3(BJ)": 0.34}}, "barrier_eV": {"r²SCAN+rVV10": 1.01, "r²SCAN": 1.01, "rev-vdW-DF2": 0.82, "PBE0-D3(BJ)": 1.16}, "r²SCAN+rVV10": {"zero-point_energies_to_add_eV": {"before the top": 0.02, "top": -0.12, "products": -0.01}, "top's_imaginary_wavenumber_with_the_rest_of_the_film_held_per_cm": 1161, "each_step's_start,_saddle_and_end_over_the_path's_start,_at_the_search's_settings,_eV": [[0.0, 0.95, -0.52], [-0.52, -0.36, -0.51]], "bare_film": {"M's_neighbours_Å": "Si 2.35, Si 2.36, Si 2.41, Si 2.42", "X's_neighbours_Å": "Si 2.36, Si 2.36, Si 2.37, Si 2.39", "angles_at_X_from_M_degrees": [88, 102, 111], "distances_Å": {"M–X": 2.36}, "Bader_charges": {"M": 0.0, "X": 0.04}, "gap_at_Γ_eV": {"r²SCAN+rVV10": 1.17, "PBE0-D3(BJ)": 2.23}}, "before the top": {"distances_Å": {"M–X": 2.36, "M–Y": 3.06, "Y–H": 0.98, "X–H": 3.35}, "Bader_charges": {"M": -0.23, "X": 0.05, "Y": -0.82, "H": 0.64}, "Y's_neighbours_Å": "H 0.98", "gap_at_Γ_eV": {"r²SCAN+rVV10": 1.22, "PBE0-D3(BJ)": 2.29}}, "top": {"distances_Å": {"M–X": 2.59, "M–Y": 2.56, "Y–H": 1.36, "X–H": 1.84}, "Bader_charges": {"M": 0.14, "X": -0.06, "Y": -0.75, "H": -0.01}, "gap_at_Γ_eV": {"r²SCAN+rVV10": 1.17, "PBE0-D3(BJ)": 2.22}}, "products": {"distances_Å": {"M–X": 3.25, "M–Y": 1.78, "Y–H": 2.55, "X–H": 1.54}, "Bader_charges": {"M": 1.02, "X": 0.42, "Y": -0.9, "H": -0.65}, "Y's_neighbours_Å": "Si 1.78", "other_bonds_changed": {"made": {"Si(M)–Si": 1}}, "gap_at_Γ_eV": {"r²SCAN+rVV10": 0.84, "PBE0-D3(BJ)": 1.81}}, "atoms_about_M_at_the_top_Å": "Si(M) 0.00 0.00 0.00; H(H) -0.74 0.44 1.68; Si 0.32 -0.49 -2.27; Si -0.22 2.42 -0.18; Si 0.35 -1.94 1.45; F(Y) 0.36 0.57 2.47; Si(X) -2.41 0.25 0.93; Si 2.80 0.85 0.05; Si -2.53 2.27 -0.27; Si 2.29 2.21 2.02; Si 0.23 3.34 1.95; Si -1.13 -1.52 3.45; Si -2.27 0.55 3.28; Si -3.66 -1.81 0.53; Si -0.93 2.40 3.89; H -4.62 1.67 1.15", "rates": {"25 °C": {"log10_prefactor_per_s": 15.1, "log10_rate_once_there_per_s": -2.0, "log10_rate_at_1_bar_per_s": -19.0, "its_range_over_the_methods": [-22.6, -16.4], "free_energy_of_reaction_eV": 0.52}, "400 °C": {"log10_prefactor_per_s": 14.0, "log10_rate_once_there_per_s": 6.5, "log10_rate_at_1_bar_per_s": -5.0, "its_range_over_the_methods": [-6.6, -3.9], "free_energy_of_reaction_eV": 1.09}, "900 °C": {"log10_prefactor_per_s": 13.7, "log10_rate_once_there_per_s": 9.4, "log10_rate_at_1_bar_per_s": 0.0, "its_range_over_the_methods": [-0.9, 0.6], "free_energy_of_reaction_eV": 1.81}}}}, {"cell": 1, "atoms_M_and_X": [99, 70], "chosen_for": "low products", "outcome": "The path has 2 saddles. The products' lowest form is 1.28 eV under the path's own end.", "over_the_free_gas_and_the_bare_film_eV": {"before the top": {"r²SCAN+rVV10": -0.07, "r²SCAN": 0.08, "rev-vdW-DF2": 0.0, "PBE0-D3(BJ)": 0.03}, "top": {"r²SCAN+rVV10": 0.22, "r²SCAN": 0.37, "rev-vdW-DF2": 0.19, "PBE0-D3(BJ)": 0.39}, "products": {"r²SCAN+rVV10": -2.29, "r²SCAN": -2.18, "rev-vdW-DF2": -2.05, "PBE0-D3(BJ)": -2.19}}, "barrier_eV": {"r²SCAN+rVV10": 0.29, "r²SCAN": 0.29, "rev-vdW-DF2": 0.19, "PBE0-D3(BJ)": 0.37}, "r²SCAN+rVV10": {"zero-point_energies_to_add_eV": {"before the top": 0.01, "top": -0.1, "products": 0.02}, "top's_imaginary_wavenumber_with_the_rest_of_the_film_held_per_cm": 511, "each_step's_start,_saddle_and_end_over_the_path's_start,_at_the_search's_settings,_eV": [[0.0, 0.25, -0.42], [-0.42, 0.18, -0.96]], "bare_film": {"M's_neighbours_Å": "Si 2.33, Si 2.38, Si 2.43, Si 2.45", "X's_neighbours_Å": "Si 2.29, Si 2.35, Si 2.40, Si 2.43", "angles_at_X_from_M_degrees": [62, 91, 119], "distances_Å": {"M–X": 2.43}, "Bader_charges": {"M": -0.12, "X": -0.11}, "gap_at_Γ_eV": {"r²SCAN+rVV10": 1.17, "PBE0-D3(BJ)": 2.23}}, "before the top": {"distances_Å": {"M–X": 2.44, "M–Y": 2.97, "Y–H": 0.99, "X–H": 3.52}, "Bader_charges": {"M": -0.21, "X": -0.11, "Y": -0.8, "H": 0.59}, "Y's_neighbours_Å": "H 0.99", "gap_at_Γ_eV": {"r²SCAN+rVV10": 1.16, "PBE0-D3(BJ)": 2.23}}, "top": {"distances_Å": {"M–X": 2.54, "M–Y": 2.9, "Y–H": 1.21, "X–H": 3.22}, "Bader_charges": {"M": 0.03, "X": -0.16, "Y": -0.78, "H": 0.16}, "other_bonds_changed": {"made": {"Si–F(Y)": 1, "Si(M)–H(H)": 1}}, "gap_at_Γ_eV": {"r²SCAN+rVV10": 1.14, "PBE0-D3(BJ)": 2.21}}, "products": {"distances_Å": {"M–X": 3.41, "M–Y": 1.64, "Y–H": 5.08, "X–H": 1.5}, "Bader_charges": {"M": 0.47, "X": 0.68, "Y": -0.9, "H": -0.62}, "Y's_neighbours_Å": "Si 1.64", "gap_at_Γ_eV": {"r²SCAN+rVV10": 1.16, "PBE0-D3(BJ)": 2.23}}, "atoms_about_M_at_the_top_Å": "Si(M) 0.00 0.00 0.00; H(H) 0.12 1.27 1.11; Si 1.76 -1.24 0.95; Si 0.77 0.15 -2.22; Si -1.49 -1.92 -0.35; Si(X) -2.52 0.11 -0.32; F(Y) 0.32 2.02 2.06; Si -2.19 1.97 -1.81; Si -3.84 0.39 1.61; Si -1.43 2.36 3.21; Si 0.36 3.27 4.50", "rates": {"25 °C": {"log10_prefactor_per_s": 14.1, "log10_rate_once_there_per_s": 9.3, "log10_rate_at_1_bar_per_s": 3.7, "its_range_over_the_methods": [0.8, 4.2], "free_energy_of_reaction_eV": -1.86}, "400 °C": {"log10_prefactor_per_s": 13.2, "log10_rate_once_there_per_s": 11.1, "log10_rate_at_1_bar_per_s": 4.8, "its_range_over_the_methods": [3.5, 5.0], "free_energy_of_reaction_eV": -1.28}, "900 °C": {"log10_prefactor_per_s": 13.0, "log10_rate_once_there_per_s": 11.8, "log10_rate_at_1_bar_per_s": 5.4, "its_range_over_the_methods": [4.6, 5.5], "free_energy_of_reaction_eV": -0.55}}}}, {"cell": 1, "atoms_M_and_X": [120, 81], "chosen_for": "being typical", "no_result": "r²SCAN+rVV10 gave no result here. The products fell back."}, {"cell": 2, "atoms_M_and_X": [74, 50], "chosen_for": "a low top", "outcome": "The path has 2 saddles. The products' lowest form is 0.54 eV under the path's own end.", "over_the_free_gas_and_the_bare_film_eV": {"before the top": {"r²SCAN+rVV10": -0.22, "r²SCAN": -0.06, "rev-vdW-DF2": -0.17, "PBE0-D3(BJ)": -0.15}, "top": {"r²SCAN+rVV10": 0.58, "r²SCAN": 0.73, "rev-vdW-DF2": 0.51, "PBE0-D3(BJ)": 0.76}, "products": {"r²SCAN+rVV10": -1.66, "r²SCAN": -1.54, "rev-vdW-DF2": -1.43, "PBE0-D3(BJ)": -1.59}}, "barrier_eV": {"r²SCAN+rVV10": 0.8, "r²SCAN": 0.79, "rev-vdW-DF2": 0.68, "PBE0-D3(BJ)": 0.91}, "r²SCAN+rVV10": {"zero-point_energies_to_add_eV": {"before the top": 0.03, "top": -0.11, "products": 0.02}, "top's_imaginary_wavenumber_with_the_rest_of_the_film_held_per_cm": 1006, "each_step's_start,_saddle_and_end_over_the_path's_start,_at_the_search's_settings,_eV": [[0.0, 0.73, 0.01], [0.01, 0.15, -0.93]], "bare_film": {"M's_neighbours_Å": "Si 2.34, Si 2.41, Si 2.45, Si 2.49", "X's_neighbours_Å": "Si 2.35, Si 2.36, Si 2.42, Si 2.49", "angles_at_X_from_M_degrees": [82, 111, 132], "distances_Å": {"M–X": 2.49}, "Bader_charges": {"M": -0.03, "X": -0.03}, "gap_at_Γ_eV": {"r²SCAN+rVV10": 1.36, "PBE0-D3(BJ)": 2.44}}, "before the top": {"distances_Å": {"M–X": 2.54, "M–Y": 3.27, "Y–H": 0.96, "X–H": 2.67}, "Bader_charges": {"M": -0.14, "X": -0.12, "Y": -0.8, "H": 0.69}, "Y's_neighbours_Å": "H 0.96", "gap_at_Γ_eV": {"r²SCAN+rVV10": 1.31, "PBE0-D3(BJ)": 2.39}}, "top": {"distances_Å": {"M–X": 2.73, "M–Y": 2.85, "Y–H": 1.35, "X–H": 1.93}, "Bader_charges": {"M": 0.05, "X": -0.02, "Y": -0.78, "H": -0.13}, "other_bonds_changed": {"made": {"Si–F(Y)": 1}}, "gap_at_Γ_eV": {"r²SCAN+rVV10": 1.08, "PBE0-D3(BJ)": 2.17}}, "products": {"distances_Å": {"M–X": 3.81, "M–Y": 1.65, "Y–H": 4.59, "X–H": 1.51}, "Bader_charges": {"M": 0.69, "X": 0.59, "Y": -0.9, "H": -0.64}, "Y's_neighbours_Å": "Si 1.65", "gap_at_Γ_eV": {"r²SCAN+rVV10": 1.33, "PBE0-D3(BJ)": 2.4}}, "atoms_about_M_at_the_top_Å": "Si(M) 0.00 0.00 0.00; H(H) -0.16 -1.83 -0.20; Si 0.41 0.37 -2.26; Si 1.86 0.80 1.33; Si -2.31 0.76 -0.15; Si(X) 1.75 -2.07 -0.33; F(Y) -1.30 -2.49 -0.49; Si 2.44 -0.57 -2.00; Si -2.74 -2.80 1.02; Si 3.24 -2.17 1.56; Si 1.39 -4.38 -0.64", "rates": {"25 °C": {"log10_prefactor_per_s": 14.5, "log10_rate_once_there_per_s": 0.9, "log10_rate_at_1_bar_per_s": -2.0, "its_range_over_the_methods": [-5.0, -0.8], "free_energy_of_reaction_eV": -1.23}, "400 °C": {"log10_prefactor_per_s": 13.2, "log10_rate_once_there_per_s": 7.2, "log10_rate_at_1_bar_per_s": 2.4, "its_range_over_the_methods": [1.1, 3.0], "free_energy_of_reaction_eV": -0.67}, "900 °C": {"log10_prefactor_per_s": 12.8, "log10_rate_once_there_per_s": 9.4, "log10_rate_at_1_bar_per_s": 4.2, "its_range_over_the_methods": [3.4, 4.5], "free_energy_of_reaction_eV": 0.05}}}}, {"cell": 2, "atoms_M_and_X": [74, 97], "chosen_for": "a low top", "outcome": "The path has 4 saddles. The barrier counts from another minimum of the molecule's, which lies 0.03 eV under the path's start.", "over_the_free_gas_and_the_bare_film_eV": {"before the top": {"r²SCAN+rVV10": -0.24, "r²SCAN": -0.08, "rev-vdW-DF2": -0.2, "PBE0-D3(BJ)": -0.16}, "top": {"r²SCAN+rVV10": 0.58, "r²SCAN": 0.73, "rev-vdW-DF2": 0.51, "PBE0-D3(BJ)": 0.76}, "products": {"r²SCAN+rVV10": -0.82, "r²SCAN": -0.72, "rev-vdW-DF2": -0.54, "PBE0-D3(BJ)": -0.76}}, "barrier_eV": {"r²SCAN+rVV10": 0.82, "r²SCAN": 0.81, "rev-vdW-DF2": 0.7, "PBE0-D3(BJ)": 0.92}, "r²SCAN+rVV10": {"zero-point_energies_to_add_eV": {"before the top": 0.02, "top": -0.11, "products": 0.03}, "top's_imaginary_wavenumber_with_the_rest_of_the_film_held_per_cm": 1006, "each_step's_start,_saddle_and_end_over_the_path's_start,_at_the_search's_settings,_eV": [[0.0, 0.73, 0.01], [-0.17, 0.2, -0.06], [-0.06, -0.01, -0.04], [-0.12, 0.37, -0.64]], "bare_film": {"M's_neighbours_Å": "Si 2.34, Si 2.41, Si 2.45, Si 2.49", "X's_neighbours_Å": "Si 2.36, Si 2.36, Si 2.44, Si 2.45", "angles_at_X_from_M_degrees": [102, 114, 118], "distances_Å": {"M–X": 2.45}, "Bader_charges": {"M": -0.03, "X": 0.08}, "gap_at_Γ_eV": {"r²SCAN+rVV10": 1.36, "PBE0-D3(BJ)": 2.44}}, "before the top": {"distances_Å": {"M–X": 2.44, "M–Y": 3.46, "Y–H": 0.96, "X–H": 3.79}, "Bader_charges": {"M": -0.02, "X": 0.1, "Y": -0.8, "H": 0.67}, "Y's_neighbours_Å": "H 0.96", "gap_at_Γ_eV": {"r²SCAN+rVV10": 1.38, "PBE0-D3(BJ)": 2.46}}, "top": {"distances_Å": {"M–X": 2.43, "M–Y": 2.85, "Y–H": 1.35, "X–H": 3.36}, "Bader_charges": {"M": 0.04, "X": 0.08, "Y": -0.78, "H": -0.13}, "other_bonds_changed": {"made": {"Si–F(Y)": 1}}, "gap_at_Γ_eV": {"r²SCAN+rVV10": 1.08, "PBE0-D3(BJ)": 2.17}}, "products": {"distances_Å": {"M–X": 3.61, "M–Y": 1.62, "Y–H": 2.25, "X–H": 1.48}, "Bader_charges": {"M": 0.55, "X": 0.65, "Y": -0.91, "H": -0.63}, "Y's_neighbours_Å": "Si 1.62", "gap_at_Γ_eV": {"r²SCAN+rVV10": 1.4, "PBE0-D3(BJ)": 2.52}}, "atoms_about_M_at_the_top_Å": "Si(M) 0.00 0.00 0.00; H(H) -0.16 -1.83 -0.20; Si 0.42 0.37 -2.26; Si 1.86 0.80 1.33; Si(X) -2.31 0.76 -0.15; Si 1.75 -2.08 -0.33; F(Y) -1.30 -2.49 -0.49; H -1.95 0.45 2.34; Si -2.05 2.88 0.83; Si -3.92 -0.90 0.31; Si -2.74 -2.80 1.02; Si -3.03 1.43 -2.36", "rates": {"25 °C": {"log10_prefactor_per_s": 14.4, "log10_rate_once_there_per_s": 0.5, "log10_rate_at_1_bar_per_s": -2.0, "its_range_over_the_methods": [-5.0, -0.8], "free_energy_of_reaction_eV": -0.38}, "400 °C": {"log10_prefactor_per_s": 13.2, "log10_rate_once_there_per_s": 7.0, "log10_rate_at_1_bar_per_s": 2.4, "its_range_over_the_methods": [1.1, 3.0], "free_energy_of_reaction_eV": 0.19}, "900 °C": {"log10_prefactor_per_s": 12.9, "log10_rate_once_there_per_s": 9.3, "log10_rate_at_1_bar_per_s": 4.1, "its_range_over_the_methods": [3.4, 4.5], "free_energy_of_reaction_eV": 0.92}}}, "doubts": ["Some of these results are doubtful; see the notes after them."], "notes_on_the_results": {"doubts": ["The path's stretches weren't all joined by saddles' own descents, so it may have a further hump."]}}, {"cell": 3, "atoms_M_and_X": [106, 111], "chosen_for": "being typical", "outcome": "The path has 2 saddles. The products' lowest form is 1.26 eV under the path's own end.", "over_the_free_gas_and_the_bare_film_eV": {"before the top": {"r²SCAN+rVV10": 0.94, "r²SCAN": 1.1, "rev-vdW-DF2": 0.93, "PBE0-D3(BJ)": 0.99}, "top": {"r²SCAN+rVV10": 1.28, "r²SCAN": 1.45, "rev-vdW-DF2": 1.17, "PBE0-D3(BJ)": 1.45}, "products": {"r²SCAN+rVV10": -0.47, "r²SCAN": -0.33, "rev-vdW-DF2": -0.39, "PBE0-D3(BJ)": -0.39}}, "barrier_eV": {"r²SCAN+rVV10": 0.35, "r²SCAN": 0.34, "rev-vdW-DF2": 0.23, "PBE0-D3(BJ)": 0.46}, "r²SCAN+rVV10": {"zero-point_energies_to_add_eV": {"before the top": 0.02, "top": -0.1, "products": 0.02}, "top's_imaginary_wavenumber_with_the_rest_of_the_film_held_per_cm": 1000, "each_step's_start,_saddle_and_end_over_the_path's_start,_at_the_search's_settings,_eV": [[0.0, 0.3, -0.33], [-0.32, 0.19, -0.17]], "bare_film": {"M's_neighbours_Å": "Si 2.35, Si 2.35, Si 2.37, Si 2.45", "X's_neighbours_Å": "Si 2.37, Si 2.37, Si 2.38, Si 2.38", "angles_at_X_from_M_degrees": [90, 96, 116], "distances_Å": {"M–X": 2.37}, "Bader_charges": {"M": 0.0, "X": 0.03}, "gap_at_Γ_eV": {"r²SCAN+rVV10": 1.25, "PBE0-D3(BJ)": 2.33}}, "before the top": {"distances_Å": {"M–X": 2.45, "M–Y": 2.93, "Y–H": 0.99, "X–H": 2.24}, "Bader_charges": {"M": -0.14, "X": -0.08, "Y": -0.83, "H": 0.63}, "Y's_neighbours_Å": "H 0.99", "gap_at_Γ_eV": {"r²SCAN+rVV10": 1.23, "PBE0-D3(BJ)": 2.3}}, "top": {"distances_Å": {"M–X": 2.58, "M–Y": 2.79, "Y–H": 1.37, "X–H": 1.82}, "Bader_charges": {"M": 0.13, "X": 0.12, "Y": -0.77, "H": -0.29}, "gap_at_Γ_eV": {"r²SCAN+rVV10": 1.21, "PBE0-D3(BJ)": 2.27}}, "products": {"distances_Å": {"M–X": 3.58, "M–Y": 1.66, "Y–H": 3.95, "X–H": 1.5}, "Bader_charges": {"M": 0.62, "X": 0.7, "Y": -0.91, "H": -0.66}, "Y's_neighbours_Å": "Si 1.66", "gap_at_Γ_eV": {"r²SCAN+rVV10": 1.26, "PBE0-D3(BJ)": 2.33}}, "atoms_about_M_at_the_top_Å": "Si(M) 0.00 0.00 0.00; H(H) 0.18 0.70 1.62; Si 1.09 2.02 -0.57; Si -2.24 0.79 -0.06; Si 1.39 -1.99 -0.30; Si(X) 0.13 -0.93 2.41; F(Y) 0.16 2.05 1.89; Si -1.87 -2.15 1.89; Si 2.03 -2.29 1.96; Si 2.70 2.48 1.06; Si -2.66 2.39 1.67; Si 2.82 1.06 2.96; Si 0.80 0.59 4.12; Si -1.27 3.87 2.84; Si -0.28 2.70 4.64", "rates": {"25 °C": {"log10_prefactor_per_s": 14.8, "log10_rate_once_there_per_s": 9.0, "log10_rate_at_1_bar_per_s": -14.1, "its_range_over_the_methods": [-17.0, -12.1], "free_energy_of_reaction_eV": -0.04}, "400 °C": {"log10_prefactor_per_s": 13.9, "log10_rate_once_there_per_s": 11.3, "log10_rate_at_1_bar_per_s": -2.9, "its_range_over_the_methods": [-4.2, -2.1], "free_energy_of_reaction_eV": 0.52}, "900 °C": {"log10_prefactor_per_s": 13.6, "log10_rate_once_there_per_s": 12.2, "log10_rate_at_1_bar_per_s": 1.1, "its_range_over_the_methods": [0.3, 1.5], "free_energy_of_reaction_eV": 1.25}}}}], "run_times": ["r²SCAN+rVV10 relaxation of the film alone, in VASP, 3 runs (120 atoms): 260 to 339 s each on 16 vCPUs (AMD EPYC, Intel Xeon).", "a search for the reaction's paths with the learned potential PET-MAD and D3(BJ), 3 runs (122 atoms): 9,449 to 10,291 s each on 8 vCPUs (AMD EPYC).", "r²SCAN+rVV10 search for the saddle and its two sides, in VASP, with the learned potential PET-MAD choosing the steps, 7 runs (122 atoms): 3,277 to 28,971 s each on 16 vCPUs (AMD EPYC, Intel Xeon).", "r²SCAN+rVV10 relaxation of the products, in VASP, with the learned potential PET-MAD choosing the steps, 7 runs (122 atoms): 260 to 1,112 s each on 16 vCPUs (AMD EPYC, Intel Xeon).", "single points in r²SCAN+rVV10, then rev-vdW-DF2, then r²SCAN, then PBE0-D3(BJ), in VASP, 19 runs (2 to 122 atoms): 238 to 3,192 s each on 16 vCPUs (AMD EPYC, Intel Xeon).", "r²SCAN+rVV10 vibrations of the reacting atoms, by finite differences, in VASP, 20 runs (120 to 122 atoms): 875 to 2,606 s each on 16 vCPUs (AMD EPYC, Intel Xeon).", "r²SCAN+rVV10 single points with no spin, opposed spins and as a triplet, in VASP, 10 runs (122 atoms): 739 to 1,586 s each on 16 vCPUs (AMD EPYC, Intel Xeon).", "r²SCAN+rVV10 relaxation of the film once the gas is taken out, in VASP, with the learned potential PET-MAD choosing the steps, 5 runs (120 atoms): 244 to 348 s each on 16 vCPUs (AMD EPYC, Intel Xeon).", "r²SCAN+rVV10 relaxation and vibrations of the free gas, in VASP (2 atoms): 341 s on 16 vCPUs (Intel Xeon)."]}